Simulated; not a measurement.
{"formula": "Hf2(CN2)N2", "space_group": "P-3m1", "property": "point defect", "of": {"defect": "Ni on Hf's site"}, "method": {"name": "HSE06 supercell at one k-point, with the atoms held where r²SCAN left them after a search in PBEsol, and corrected for its size", "program": "VASP 6.6.1, with our DFT code for the band gap and the permittivities, and pydefect 0.10.1 for the correction", "known_error": "Twelve levels of V to Ni in five semiconductors, none an oxide or halide, lay 0.2 eV too near the valence band on average and up to 0.75."}, "notes": ["Charges from +2 to −4 were calculated, in a supercell of 63 atoms whose images lie 10.1 Å apart. There, at one mean-value k-point, away from Γ, VASP relaxed 38 defect structures with PBEsol, and then, with r²SCAN, the best at each charge that the defect held. A relaxation stops, often at its first step in the second functional, once it is predicted to gain under 4 meV more in the first or 8 meV in the second, and that gain is counted. One that runs out of steps may have up to 50 meV left. The size correction (after Kumagai and Oba) uses a static permittivity of 16.9 to 18.3 by axis.", "VASP then ran HSE06 on seven of the defect's structures and on the perfect cell, with the atoms held. Those are the states that were stable in r²SCAN or might become so, with any other spin that lay lowest in PBEsol but that neither of the two could hold, and the hybrid hasn't tested any other charge. The valence-band top is the perfect cell's highest level, moved by r²SCAN's step from its k-point to the true top, and the gap of 3.5 eV is HSE06's by our DFT code. These values leave out spin–orbit coupling, which hardly changes the ground state's gap.", "Where Ni has a partly filled d or f shell, its levels are less sure, since its structures and spins come from semilocal functionals, and a hybrid too can misplace such a shell.", "Only the nearest neighbours are listed, so longer bonds may be left out.", "The remaining notes are on the crystal's structure and ground state.", "The gap in r²SCAN is typically 20 to 30% too narrow, by our tests."], "caution": "Some of these results are doubtful; see the notes after them.", "structure": {"cell": {"a": 3.515, "c": 8.04}, "sites": [["Hf", "2d", "1/3", "2/3", 0.3358], ["C", "1a", 0, 0, 0], ["N", "2c", 0, 0, 0.1524], ["N", "2d", "1/3", "2/3", 0.6057]], "relaxed_in": "r²SCAN", "starting_structure": "a calculated one, made by putting other elements into a structure from the Materials Project or the Crystallography Open Database and relaxing it with the learned potential PET-OMat"}, "values": {"host_band_gap_eV": 3.54, "stable_charges": [0, -1, -2, -3], "transition_levels": [{"charges": "0/-1", "above_valence_band_eV": 0.73, "below_conduction_band_eV": 2.81}, {"charges": "-1/-2", "above_valence_band_eV": 1.14, "below_conduction_band_eV": 2.4}, {"charges": "-2/-3", "above_valence_band_eV": 3.22, "below_conduction_band_eV": 0.33}]}, "ground_state": {"method": "r²SCAN", "program": "our DFT code", "energy_above_hull_meV_per_atom": 0, "magnetic_order": "none"}, "notes_on_the_results": {"notes": ["As the Fermi level rises through the gap, the defect's charge goes from 0 to −1, then −2, then −3. (0/−1) lies 0.73 eV above the valence-band top and 2.81 eV below the conduction-band bottom. (−1/−2) lies 1.14 eV above the valence-band top and 2.40 eV below the conduction-band bottom. (−2/−3) lies 3.22 eV above the valence-band top and 0.33 eV below the conduction-band bottom. No positive state was found to be stable in the gap (though the crossing (+1/0) lies only 0.03 eV inside the valence band).", "Counting from the valence-band top, the study from r²SCAN's energies, in the same gap, has (+2/+1) at 0.19 eV; (+1/0) at 0.36 eV; (0/−1) at 1.05 eV; (−1/−2) at 1.49 eV; (−2/−3) at 2.98 eV; (−3/−4) at 3.51 eV.", "At a charge of −2, with two unpaired electrons and 86% of the atoms' spin on one Ni, it has 4 N at 1.98 to 2.03 Å, where Hf had 7 N at 2.08 to 2.51 Å (of which 3 N are now 3.08 to 3.16 Å away), and lies 0.4 Å off the site. At a charge of −3, with one unpaired electron and 94% of the atoms' spin on one Ni, it has 4 N at 1.99 to 2.06 Å, where Hf had 7 N at 2.08 to 2.51 Å (of which 3 N are now 3.24 to 3.33 Å away), and lies 0.7 Å off the site. At a charge of −1, with three unpaired electrons and 67% of the atoms' spin on one Ni, it has 4 N at 1.91 to 2.00 Å, where Hf had 7 N at 2.08 to 2.51 Å (of which 3 N are now 3.14 Å away), and lies 0.4 Å off the site. At a charge of 0, with two unpaired electrons and 62% of the atoms' spin on one Ni, it has 4 N at 1.83 to 1.89 Å, where Hf had 7 N at 2.08 to 2.51 Å (of which 3 N are now 3.13 Å away), and lies 0.4 Å off the site.", "In r²SCAN another spin lay about as low at a charge of −1. The hybrid may not have been run with that spin, so such a charge may be more stable than it seems here.", "HSE06 often makes so wide a gap too narrow, by a few tenths of an eV or, in the widest, by over 2 eV, so levels may lie further from one edge or both than is given, and one just inside the true gap may be missed."]}, "run_times": {"this_property": ["Our DFT code, r²SCAN single point (7 atoms, 144 k-points): 6 s on 4 vCPUs (AMD EPYC).", "Our DFT code, HSE06 single point with band energies (7 atoms, 144 k-points, bands at 1 k-point): 23 s on 16 vCPUs (AMD EPYC).", "Our DFT code, r²SCAN single point with band energies (7 atoms, 243 k-points, bands at 4 k-points): 6 s on 4 vCPUs (AMD EPYC).", "Our DFT code, r²SCAN DFPT Γ-point phonons, permittivity and Born charges with their ground state (7 atoms, 144 k-points, further k-points of its own for the field's response): 16 s on 16 vCPUs (AMD EPYC).", "pydefect, finite-size charge corrections, 50 runs: 2 to 3 s each on 4 vCPUs, summing to 1.9 min.", "Its runs, timed or not, include those on the perfect crystal, and the semilocal search for the defect's structures."]}}